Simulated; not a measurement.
{"formula": "BaSr3Ni", "space_group": "Pm-3m", "property": "electric field gradients and quadrupole couplings", "method": {"name": "r²SCAN", "program": "dft", "known_error": "In our tests on 74 crystals, none a known magnet or with a U, 83 quadrupole couplings lay typically 10% from the measured ones, but small ones can be far off, and in four salts with nearly degenerate d orbitals Fe's Mössbauer splittings were mostly 1.6 to 3 times too large."}, "notes": ["The gradients are for atoms at rest. Vzz is the tensor's principal value of largest size. A coupling is the size of eQVzz/h, for the isotope's tabulated quadrupole moment Q (Stone, IAEA, INDC(NDS)-0833, 2021).", "The gradients are those of the magnetic state, whose order, uneven filling of the orbitals or slight distortion can give a site a gradient or an asymmetry that the structure's symmetry forbids. Where it makes a site's atoms differ, the largest is given. An NQR line leaves out the hyperfine field of that order, which would split it.", "The remaining notes are on the crystal's structure and ground state.", "r²SCAN can give a metal moments that are too large, or that the real one lacks, and can choose the wrong order."], "caution": "The crystal's structure or ground state is in some doubt; see the notes after the results.", "structure": {"cell": {"a": 6.094}, "sites": [["Ba", "1a", 0, 0, 0], ["Sr", "3c", 0, 0.5, 0.5], ["Ni", "1b", 0.5, 0.5, 0.5]], "relaxed_in": "r²SCAN", "starting_structure": "a calculated one from the Alexandria database"}, "values": {"sites": {"Ba": {"Vzz_1e21_V_per_m2": 0.0}, "Sr": {"Vzz_1e21_V_per_m2": -6.93, "asymmetry": 0.0, "Vzz_axis": "along ⟨100⟩ (towards a neighbouring Ni)", "isotope": "87Sr", "quadrupole_coupling_size_MHz": 51.1, "highest_NQR_line_MHz": 8.52}, "Ni": {"Vzz_1e21_V_per_m2": 0.0}}}, "ground_state": {"method": "r²SCAN", "program": "dft", "energy_above_hull_meV_per_atom": 77, "magnetic_order": "ferromagnetic"}, "notes_on_the_results": {"notes": ["Among the atoms of Sr, Vzz lies along 3 different directions.", "The remaining notes are on the crystal's structure and ground state.", "Another structure of this formula, one from OQMD in space group I4mm, lies 32 meV per atom below the crystal."]}, "run_times": {"this_property": ["r²SCAN single point with electric field gradients (5 atoms, 2,048 k-points, spin-polarised): 59 s on 16 vCPUs (Intel Xeon).", "r²SCAN single point with electric field gradients (5 atoms, 864 k-points, spin-polarised): 1.8 min on 4 vCPUs (Intel Xeon).", "Together these used 23 vCPU-minutes."]}}